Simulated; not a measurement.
{"formula": "CuHgInTe3", "space_group": "Cm", "property": "band gap", "method": {"name": "HSE06, without phonons or spin–orbit coupling, but for the values that name the coupling", "program": "dft", "known_error": "In our tests on 80 compounds of Cu or Ag, HSE06 missed the measured gap by 0.35 eV on average, and was usually too narrow."}, "notes": ["The change that spin–orbit coupling makes to the gap is from HSE06 made self-consistent with it.", "The remaining notes are on the crystal's structure and ground state.", "r²SCAN+rVV10 puts Cu's and Ag's filled d levels too high, so such a compound's gap is typically 0.6 to 1.1 eV too narrow, and can close."], "caution": "Some of these results are doubtful; see the notes after them.", "structure": {"cell": {"a": 14.804, "b": 4.452, "c": 6.318, "beta": 115.28}, "sites": [["Cu", "2a", 0, 0, 0], ["Hg", "2a", 0.3405, 0, 0.324], ["In", "2a", 0.6625, 0, 0.6391], ["Te", "2a", 0.1544, 0, 0.9096], ["Te", "2a", 0.5006, 0, 0.2007], ["Te", "2a", 0.8449, 0, 0.605]], "relaxed_in": "r²SCAN+rVV10", "starting_structure": "a calculated one, made by putting other elements into a structure from the Materials Project or the Crystallography Open Database and relaxing it with the learned potential PET-OMat"}, "values": {"band_gap_eV": 0.55, "gap_type": "direct", "valence_top_at": "Γ", "conduction_bottom_at": "Γ", "least_direct_gap_eV": 0.55, "band_gap_with_spin_orbit_eV": 0.32, "least_direct_gap_with_spin_orbit_eV": 0.32}, "ground_state": {"method": "r²SCAN+rVV10", "program": "dft", "energy_above_hull_meV_per_atom": 4, "band_gap_eV": 0.0, "band_gap_with_spin_orbit_eV": 0.0, "magnetic_order": "none"}, "notes_on_the_results": {"notes": ["The structure was relaxed as a metal's, since r²SCAN+rVV10 leaves it no gap.", "In so narrow a gap the coupling may have inverted the bands, which this calculation doesn't check."]}, "run_times": {"this_property": ["HSE06 single point with band energies, 4 runs (6 atoms): from 68 s (48 k-points, bands at 1 k-point) to 1.7 min (48 k-points, bands at 5 k-points) on 16 vCPUs (AMD EPYC), summing to 5.8 min.", "HSE06 single point, 2 runs (6 atoms): 54 s (48 k-points) and 60 s (72 k-points) on 16 vCPUs (AMD EPYC).", "HSE06+SOC single point with band energies, 3 runs (6 atoms, 48 k-points): from 5.9 min (bands at 1 k-point) to 7.0 min (bands at 5 k-points) on 16 vCPUs (AMD EPYC), summing to 20 min.", "Together these used 7.3 vCPU-hours."]}}